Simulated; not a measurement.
{"subject": "Segregation of Cu in place of Al to the coincidence interface of RuAl(110) with O-terminated α-quartz SiO2(0001)", "series": ["Guests in place of Al at the coincidence interface of RuAl(110) with O-terminated α-quartz SiO2(0001), in which the guest changes", "Cu in place of Al at the interfaces of RuAl (CsCl type), in which the other material or the faces that meet changes"], "method": "Plane-wave PAW r²SCAN, at a cutoff of 540 eV, with no spin–orbit coupling, zero-point energy or entropy. The periodic cell has 234 sites and one guest for every 1.26 nm² of the interface, 8.4 Å from its images. Its size is fixed, and its second interface, whose atoms are held, is 13.8 Å away across the RuAl. The learned potential PET-MAD proposed forms at the interface from 77 starts. r²SCAN relaxed 11 of those forms, mostly the likeliest to be lowest. The perfect crystal, in a cell of 128 sites, was searched likewise. Throughout, the perfect crystal included, the guest replaces one Al atom. It may prefer another sort of site, which isn't compared here. A guest beside a vacancy wasn't tried, and a large one may lie lower there. Nor was it tried on the sites of the SiO2 or inside that, where it may lie lower. Relaxations ran to 0.015 eV/Å, looser than the program's default, on 3 k-points with a Gaussian smearing of 0.25 eV. Each energy is a single point on 19 k-points, at a smearing of 0.15 eV, with a search for lower electronic states, extrapolated to no smearing. In those the program solves a few k-points and interpolates to the rest, which isn't its default, and the search's trials take a coarser mesh. The other cells' meshes are about as dense. The other methods are such single points on r²SCAN's lowest structures, scaled to their own volume of RuAl: PBEsol (510 eV, lengths × 0.9975) and RPBE (510 eV, lengths × 1.0131). Neighbours are an element's atoms up to 1.25 times as far as its nearest. A segregation energy is a form's energy less that of the guest's lowest form in the perfect crystal, so a negative one means that the interface binds it. Whether the guest would dissolve or precipitate isn't tested.", "known_errors": "In our tests on 6 cases at interfaces, twice the area moved the lowest segregation energy by 0.04 eV on average (8% of the mean size, and at most 0.11 eV), and the change in the work of separation by 0.07 eV on average (8% of the mean size, and at most 0.18 eV). Harder searches on other potentials found a form over 0.05 eV lower, in the bulk or at the interface, in none of 20 random cases, and on the faces in 4 of 20. None of those tests had a compound wire or SiO2. ", "lab_check": "Too few measurements could be compared to pass or fail our segregation energies at interfaces. Against the only one, a loosely measured enthalpy at Al's interface with Al₂O₃, r²SCAN bound the guest too weakly, by 57% of the measured size.", "clean_interface": {"method": "r²SCAN", "surface_cells_of_wire_and_partner": [10, 6], "angle_between_their_shortest_lattice_vectors_deg": 0.0, "wire_strain_percent": 0, "partner_principal_strains_percent": [1.1, -1.0], "wire_thickness_A": 13.8, "partner_thickness_A": 10.7, "wire_atoms_in_a_full_layer": 20, "wire_atoms_added_at_the_interface": 12, "wires_outer_layers": [{"atoms": 12, "spacing_from_the_partners_first_layer_A": 1.12}], "pairs_across_the_interface": {"Al-O": {"shortest_A": 1.73, "within_2.24_A": {"pairs_per_nm2": 15.1, "mean_A": 1.89}}, "Al-Si": {"shortest_A": 2.64, "within_2.78_A": {"pairs_per_nm2": 0.8, "mean_A": 2.64}}, "Ru-O": {"shortest_A": 2.17, "within_2.54_A": {"pairs_per_nm2": 1.6, "mean_A": 2.18}}, "Ru-Si": {"shortest_A": 3.04, "within_3.08_A": {"pairs_per_nm2": 0.8, "mean_A": 3.04}}}, "work_of_separation_J_m2": 6.27, "parted_face": "The faces keep the interface's own arrangement or number of atoms, so they aren't both perfect.", "work_of_adhesion_against_a_perfect_face_J_m2": 5.44, "work_of_parting_one_layer_within_the_wire_J_m2": 3.55, "bonds_that_the_partners_bare_face_formed_A": {"O-O": [1.61, 1.61, 1.61, 1.61, 1.61, 1.62]}, "partner": "Every layer of it has distorted, by 0.17 to 1.03 Å.", "doubts": ["Some of these results are doubtful; see the notes after them."], "found_by": "learned potentials' searches over translations and the number of the wire's formula units, with the lowest forms relaxed in r²SCAN. The orientation and termination were chosen, and the interface was kept sharp.", "antisites": "The clean interface already has Ru on sites of the crystal's Al (2.4 to 2.6 Å from the plane). Sites here are named by their atoms in the clean cell. So a guest or vacancy in such an atom's place is really on the other sublattice, and its binding includes that antisite's removal, while the other element in its place restores the crystal's order.", "notes_on_the_results": {"doubts": ["It has an electronic state 0.10 eV a cell below the one in which it was relaxed."]}}, "doubts": ["Some of these results are doubtful; see the notes after them."], "in_the_perfect_crystal": [{"form": "in place of Al", "r²SCAN": {"site_without_the_guest": {"neighbours": "8 Ru at a mean 2.58 Å and 6 Al at a mean 2.98 Å", "Voronoi_volume_A3": 13.3}, "guest_to_neighbours_A": {"Ru": [2.56, 2.56, 2.56, 2.56, 2.56, 2.56, 2.56, 2.56], "Al": [2.99, 2.99, 2.99, 2.99, 2.99, 2.99]}, "guest_Voronoi_volume_A3": 13.0, "largest_move_of_the_host_A": 0.02, "guest_Bader_charge_e": 0.07}}], "at_the_interface": [{"form": "in place of Al, 0.6 Å from the plane", "such_places_per_nm2": 0.79, "r²SCAN": {"site_without_the_guest": {"neighbours": "2 O at a mean 1.94 Å and 2 Ru at a mean 2.50 Å", "Voronoi_volume_A3": 15.4}, "guest_off_that_site_A": 0.35, "guest_to_neighbours_A": {"O": [1.99], "Al": [2.46, 2.86, 2.96, 3.07], "Ru": [2.46, 2.64]}, "guest_Voronoi_volume_A3": 17.1, "largest_move_of_the_host_A": 0.88, "guest_Bader_charge_e": 0.06, "segregation_energy_eV": -0.76}}, {"form": "in place of Al, 0.5 Å from the plane", "such_places_per_nm2": 0.79, "r²SCAN": {"site_without_the_guest": {"neighbours": "2 O at a mean 1.89 Å and 2 Ru at a mean 2.58 Å", "Voronoi_volume_A3": 15.2}, "guest_to_neighbours_A": {"O": [1.99, 2.31], "Ru": [2.5, 2.66], "Al": [2.5, 2.7, 3.03]}, "guest_Voronoi_volume_A3": 16.3, "largest_move_of_the_host_A": 0.64, "guest_Bader_charge_e": 0.16, "segregation_energy_eV": -0.69}}, {"form": "in place of Al, 2.8 Å from the plane", "such_places_per_nm2": 0.79, "r²SCAN": {"site_without_the_guest": {"neighbours": "6 Ru at a mean 2.55 Å, 6 Al at a mean 2.83 Å and 1 O at a mean 3.23 Å", "Voronoi_volume_A3": 13.7}, "guest_to_neighbours_A": {"Al": [2.42, 2.66, 2.73, 2.84, 2.92], "Ru": [2.54, 2.57, 2.57, 2.59, 2.62, 2.65], "O": [3.07]}, "guest_Voronoi_volume_A3": 13.5, "largest_move_of_the_host_A": 0.12, "guest_Bader_charge_e": -0.34, "segregation_energy_eV": -0.57}}, {"form": "in place of Al, 0.6 Å from the plane", "such_places_per_nm2": 0.79, "r²SCAN": {"site_without_the_guest": {"neighbours": "1 O at a mean 1.89 Å and 6 Ru at a mean 2.65 Å", "Voronoi_volume_A3": 15.4}, "guest_to_neighbours_A": {"O": [2.07], "Ru": [2.55, 2.57, 2.59, 2.61, 2.66, 3.02]}, "guest_Voronoi_volume_A3": 16.0, "largest_move_of_the_host_A": 0.11, "guest_Bader_charge_e": 0.25, "segregation_energy_eV": -0.55}}, {"form": "in place of Al, 2.8 Å from the plane", "such_places_per_nm2": 0.79, "r²SCAN": {"site_without_the_guest": {"neighbours": "6 Ru at a mean 2.55 Å, 6 Al at a mean 2.84 Å and 1 O at a mean 3.23 Å", "Voronoi_volume_A3": 13.8}, "guest_to_neighbours_A": {"Al": [2.37, 2.77, 2.78, 2.81, 2.92], "Ru": [2.54, 2.54, 2.57, 2.58, 2.6, 2.67], "O": [3.13, 3.85]}, "guest_Voronoi_volume_A3": 13.5, "largest_move_of_the_host_A": 0.17, "guest_Bader_charge_e": -0.32, "segregation_energy_eV": -0.54}}, {"form": "in place of Al, 0.5 Å from the plane", "such_places_per_nm2": 0.79, "r²SCAN": {"site_without_the_guest": {"neighbours": "2 O at a mean 1.91 Å and 4 Ru at a mean 2.75 Å", "Voronoi_volume_A3": 14.9}, "guest_off_that_site_A": 0.45, "guest_to_neighbours_A": {"O": [2.08], "Ru": [2.55, 2.59, 2.64, 2.7], "Al": [2.79, 3.19, 3.3]}, "guest_Voronoi_volume_A3": 16.6, "largest_move_of_the_host_A": 0.64, "guest_Bader_charge_e": 0.32, "segregation_energy_eV": -0.33}}, {"form": "in place of Al, 2.6 Å from the plane (the roomiest site)", "such_places_per_nm2": 0.79, "r²SCAN": {"site_without_the_guest": {"neighbours": "7 Ru at a mean 2.65 Å and 5 Al at a mean 3.15 Å", "Voronoi_volume_A3": 17.2}, "guest_to_neighbours_A": {"Ru": [2.55, 2.55, 2.57, 2.58, 2.65, 2.68, 3.05], "Al": [2.9, 3.02, 3.08, 3.23, 3.55, 3.57]}, "guest_Voronoi_volume_A3": 17.4, "largest_move_of_the_host_A": 0.06, "guest_Bader_charge_e": 0.08, "segregation_energy_eV": -0.09}}, {"form": "in place of Al, 0.3 Å from the plane (the tightest site)", "such_places_per_nm2": 0.79, "r²SCAN": {"site_without_the_guest": {"neighbours": "3 O at a mean 1.99 Å", "Voronoi_volume_A3": 12.7}, "guest_off_that_site_A": 0.31, "guest_to_neighbours_A": {"O": [2.18, 2.22, 2.35], "Ru": [2.58, 2.62, 2.68], "Al": [2.75, 3.08]}, "guest_Voronoi_volume_A3": 14.8, "largest_move_of_the_host_A": 0.27, "guest_Bader_charge_e": 0.52, "segregation_energy_eV": 0.14}}], "lowest_form": {"segregation_energy_eV": {"r²SCAN": -0.76, "PBEsol": -0.55, "RPBE": -0.78}, "agreement": "The methods agree on the sign. In r²SCAN, PBEsol and RPBE the interface binds the guest. They span 0.23 eV, or 29% of the largest."}, "cohesion": {"method": "The cell is parted between its two materials by 13 Å of vacuum, with a dipole correction, and relaxed. The change in the work of separation is the guest's energy on the faces less that in its lowest form at the interface (Rice and Wang's measure), so a positive one strengthens it and a negative one embrittles it. This is ideal brittle parting, with no plasticity, and it matters only as far as the guest gathers there. r²SCAN relaxed 4 of the potential's forms on the faces. The two materials stay joined at the cell's second interface.", "lab_check": "This sort missed its lab check, of the sign of a guest's effect on adhesion. With the guest in the lowest form that counted on either face, r²SCAN (in some cases r²SCAN+rVV10) had the right sign in 12 of 13 cases where it lowers a measured adhesion, and in 6 of 11 where it raises one (3 of 11 before we found values on oxides' faces unsound, and stopped counting them). With the guest kept on the wire's face those were 9 of 13 and 9 of 11. Most of the measurements are loose, and a bare face can be far more reactive than a real one.", "doubts": ["The bare oxygen-rich face is far more reactive than a real one, and the lowest way of pairing its oxygens wasn't searched for.", "Some of these results are doubtful; see the notes after them."], "with_the_guest_on_the_face_of_the_wire": {"form": "in the outermost plane of the face of RuAl, with one Al site left empty 2.1 Å away", "r²SCAN": {"site_without_the_guest": {"neighbours": "2 Ru at a mean 2.51 Å and 4 Al at a mean 2.92 Å"}, "guest_off_that_site_A": 2.14, "guest_to_neighbours_A": {"Al": [2.42, 2.53, 2.58, 2.61, 2.61], "Ru": [2.73, 2.81, 2.84]}, "largest_move_of_the_host_A": 0.5, "guest_Bader_charge_e": -0.69, "change_in_work_function_eV": 0.06, "segregation_energy_eV": -1.76}, "change_in_work_of_separation_eV_per_guest": {"r²SCAN": -1.0, "PBEsol": -1.05, "RPBE": -0.95}, "at_this_coverage": {"r²SCAN": {"J_m2": -0.13, "percent_of_the_clean_work": -2.0}}, "agreement": "The methods agree on the sign. In r²SCAN, PBEsol and RPBE it lowers the work of this parting, which may not be the easiest. They span 0.10 eV, or 10% of the largest."}, "with_the_guest_on_the_face_of_the_other_material": "No value is given. That parting may be the easier one.", "notes_on_the_results": {"doubts": ["In r²SCAN and RPBE, on the faces, the cell without the guest is magnetic, which may be an artefact.", "The clean RuAl parts more easily within itself, so this isn't where the joint would break, and its own atoms may also gain by staying on the other face.", "So its faces are metastable, and the value of a guest that disturbs them is unsure by up to about 1.3 eV."]}}, "structure": {"about": "The lowest form at the interface, relaxed in r²SCAN, in Å, from the guest outwards. The interface is normal to z.", "cell": [[0.0, 8.436, 0.0], [-14.914, 0.0, 0.0], [-0.48, -0.466, 24.499]], "atoms": "Cu 0.00 0.00 0.00; O -0.42 1.55 1.17; Al -0.11 1.32 -2.07; Ru 1.15 -0.94 -1.96; Ru -1.47 -0.96 -1.97; Al 2.59 -1.22 0.07; Si -1.53 1.02 2.24; Al -2.75 -1.09 0.16; O -2.56 0.01 1.52; O 2.66 -0.16 1.45; Al -0.20 3.06 0.17; O 0.30 -1.92 2.71; Al 2.78 1.07 -1.93; O -0.72 0.35 3.48; Al -2.91 1.20 -1.90; Al -0.14 -3.15 -1.91; O 2.27 -2.85 1.05; O -2.81 -2.65 1.10; Si 1.05 -3.23 2.14; Ru 1.46 3.30 -1.80; Si -0.07 -1.03 4.02; Ru -1.67 3.34 -1.85; Al -0.18 -0.93 -4.21; O -2.38 2.27 2.82; Si 3.66 0.82 2.19; O 0.01 -4.20 1.45; Ru 1.36 1.17 -4.08; O 2.83 2.13 2.71; Ru -1.66 1.18 -4.06; Al 2.74 -2.94 -2.15; Ru 4.29 -0.94 -1.81; Ru -3.24 -2.92 -2.02; Ru -4.71 1.02 -0.13; Ru -4.51 -0.81 -1.84; Al 2.79 -0.94 -4.05; O 1.30 -0.78 4.84; Al -3.10 4.09 0.01; Al 3.08 4.17 0.16; Al -0.16 3.27 -4.03; Al -3.11 -0.90 -4.08; O 4.96 1.14 1.19; Ru 1.25 -3.05 -4.10; Ru -1.68 -3.06 -4.04; O -1.15 -1.73 5.00; Si -3.82 -3.19 2.27; O 1.81 -3.97 3.37; Si 2.39 3.09 3.94; O 4.33 0.13 3.49; Ru 4.15 3.25 -1.91; O 1.28 2.43 4.92; Si -2.59 3.23 4.10; Al 5.85 -0.57 0.34; Ru -4.62 3.24 -1.90; Al 2.77 3.28 -4.13; O -3.01 -3.74 3.54; Ru 4.31 1.17 -4.00; Al 5.40 2.67 0.19; Al -3.15 3.24 -4.05; O -3.69 -0.96 4.72; O -1.22 3.35 4.92; O -4.96 -2.17 2.77; O 4.44 -2.55 3.30; O -4.42 4.04 1.35; O 4.56 3.96 1.37; Ru -4.72 1.15 -3.88; Al -0.19 1.17 -6.16; Ru 5.88 1.17 -1.90; Al -6.29 -0.93 0.05; O -5.88 1.98 1.47; Ru 1.31 -0.94 -6.21; Si -0.04 2.71 5.82; Si 4.72 -1.24 4.22; O 5.94 -2.21 1.27; Si -2.56 -1.49 5.77; Ru -1.69 -0.93 -6.21; Si 2.30 -1.30 6.01; O -0.49 1.30 6.45; Si -5.13 -1.15 4.04; Al 5.55 -3.08 -1.95; Ru 4.28 -3.06 -4.08; O -5.72 0.22 3.42; Si 5.39 -3.36 2.28; Ru -5.81 -2.98 -1.77; Ru -6.44 1.20 -1.80; Al -5.88 3.40 0.36; O -3.78 2.66 5.02; O 3.83 -1.41 5.54; Ru -4.64 -3.07 -4.04; Al 2.80 1.17 -6.19; Al -0.20 -3.05 -6.22; O 3.70 3.43 4.82; Al -3.20 1.17 -6.15; Al 5.73 -0.98 -4.07; Ru 1.29 3.27 -6.19; Ru -1.69 3.27 -6.15; Si -6.71 0.92 2.35; O 1.88 -2.77 6.51; O -2.43 -0.36 6.92; Al -6.15 -0.95 -3.98; Al 2.77 -3.06 -6.16; Ru 7.14 -1.03 -1.91; O -7.41 -0.19 1.36; Ru 4.28 -0.95 -6.16; Al -3.13 -3.05 -6.17; O 2.30 -0.25 7.24; O -3.00 -2.88 6.48; Ru -4.67 -0.97 -6.09; Al 5.77 3.30 -4.01; Si -1.47 0.74 7.61; O 6.28 -1.15 4.64; O 7.06 1.74 3.14; O 4.16 1.55 6.58; Ru 7.27 -3.24 -0.12; O 0.25 3.73 7.04; Al -6.17 3.25 -3.99; Ru 7.22 3.34 -1.70; Si 4.69 2.94 5.98; Ru 4.30 3.27 -6.16; O -6.15 -1.75 5.14; Si -5.22 2.89 5.72; O 6.54 -4.13 3.15; Ru 7.23 1.15 -4.03; Ru -4.67 3.29 -6.11; Al -0.18 -0.95 -8.33; Ru 1.27 1.18 -8.28; Si 1.01 -3.45 7.67; O -6.32 3.33 4.59; Si 3.30 0.89 7.78; Al 5.74 1.15 -6.18; Ru -1.69 1.16 -8.27; O 0.01 -2.35 8.27; O 6.16 2.77 5.34; O -5.61 1.50 6.44; Si 7.09 3.07 4.06; Al -6.11 1.16 -6.14; O -2.33 1.94 8.24; Al 2.78 -0.94 -8.29; O -0.62 0.10 8.80; Ru 7.35 -3.08 -3.86; Al -0.24 3.29 -8.28; Ru 1.29 -3.06 -8.28; Al -3.23 -0.93 -8.28; Al 5.82 -3.05 -6.12; Ru -1.72 -3.04 -8.30; O 2.38 2.00 8.49; Si -4.06 -3.42 7.58; Al -6.20 -3.06 -6.16; Al 2.79 3.27 -8.29; Ru 4.28 1.17 -8.28; Al -3.17 3.26 -8.29; O -5.13 4.07 6.82; Si 7.32 -1.47 5.83; O 4.77 4.05 7.15; Ru 7.28 -0.93 -6.10; Si -0.12 -1.28 9.48; Ru -4.69 1.18 -8.26; Ru 4.28 -3.05 -8.21; O -4.80 -2.16 8.24; O 4.33 0.34 8.90; O 6.82 -2.79 6.62; O 1.97 -3.92 8.90; Ru -4.65 -3.07 -8.24; O 4.97 -2.12 8.41; Ru 7.26 3.24 -6.09; Si -6.56 0.85 7.58; Al 5.77 -0.93 -8.26; O -7.52 -0.23 6.86; Si -2.64 2.94 9.46; Si 5.82 -3.33 7.77; O -3.37 -4.23 8.78; Al -6.14 -0.95 -8.25; Si 2.28 3.12 9.63; O 1.21 -0.92 10.33; Al -0.19 1.17 -10.39; O -5.74 0.15 8.78; Ru -1.74 -0.92 -10.40; Ru 1.33 -0.98 -10.48; Al 5.81 3.27 -8.26; Al 2.71 1.22 -10.31; Si 4.85 -1.02 9.57; O -1.19 -1.87 10.55; Al -0.28 -3.02 -10.34; Al -6.18 3.29 -8.26; Si -5.17 -1.20 9.48; Al -3.22 1.18 -10.32; O -1.38 3.49 10.31; Ru 1.23 3.31 -10.40; Ru 7.29 1.16 -8.26; Ru -1.68 3.27 -10.48; Al 2.83 -3.07 -10.29; O 1.12 2.72 10.74; O -3.97 -0.77 10.49; O -7.43 2.05 8.22; Ru 4.23 -0.88 -10.44; Al -3.20 -3.04 -10.42; O -3.54 2.16 10.60; Ru 7.26 -3.05 -8.24; Ru -4.68 -0.93 -10.44; O 3.80 -1.50 10.76; O 3.56 3.18 10.63; Ru 4.33 3.25 -10.39; O 6.66 -4.03 8.95; Ru -4.70 3.28 -10.40; Al 5.84 1.17 -10.32; Al 2.21 -1.46 11.76; Ru 0.87 0.69 12.02; Al 5.67 -2.99 -10.26; Al -0.61 2.73 11.79; Al -6.17 1.16 -10.42; O 6.15 -0.88 10.50; Al -0.77 -1.24 12.18; Al -6.07 -3.01 -10.27; Si 7.23 3.00 9.50; Ru -2.28 0.80 12.09; O -6.22 -1.98 10.46; O 6.13 2.27 10.45; Ru -1.99 -3.52 11.93; O -6.38 3.29 10.42; Al -3.67 -1.66 12.06; Ru 7.27 -0.96 -10.40; Ru 0.82 -3.53 12.21; Al 2.33 2.78 12.22; Ru 3.74 0.60 12.22; Ru -4.92 0.66 11.97; Al -3.74 3.11 12.13; Al 5.08 2.81 11.81; Ru 3.76 -3.49 12.13; Ru 7.24 3.37 -10.53; Al 5.35 -1.53 12.10; Ru -5.48 -3.50 11.91; Ru 6.62 0.73 12.00; Al -6.69 -1.22 12.04; Al -6.53 2.54 12.06; Ru 7.23 -3.18 -12.20"}, "notes_on_the_results": {"doubts": ["In r²SCAN, at the interface, the final single point has forces of up to 0.27 eV/Å, so the form may lie somewhat lower.", "In r²SCAN and RPBE, at the interface, the cell without the guest is magnetic, which may be an artefact."]}, "run_times": ["relaxations with the learned potential PET-MAD, which propose the guest's sites, 3 runs (128 to 234 atoms): 74 to 1,207 s each on 16 vCPUs (AMD EPYC).", "r²SCAN relaxation, 2 runs (128 atoms): 150 to 159 s each on 8 vCPUs (AMD EPYC).", "r²SCAN single point, with a search for lower electronic states, in the DFT code, 4 runs (128 to 234 atoms): 33 to 133 s each on one H100.", "r²SCAN single point, with a search for lower electronic states, in the DFT code (128 atoms): 454 s on 16 vCPUs (Intel Xeon).", "PBEsol stresses of the perfect crystal, for its lattice, in the DFT code (2 atoms): 5 s on 16 vCPUs (AMD EPYC).", "PBEsol single point, with a search for lower electronic states, in the DFT code (128 atoms): 189 s on 16 vCPUs (AMD EPYC).", "PBEsol single point, with a search for lower electronic states, in the DFT code (128 atoms): 25 s on one H200.", "RPBE stresses of the perfect crystal, for its lattice, in the DFT code (2 atoms): 5 s on 16 vCPUs (AMD EPYC).", "RPBE single point, with a search for lower electronic states, in the DFT code (128 atoms): 240 s on 16 vCPUs (AMD EPYC).", "RPBE single point, with a search for lower electronic states, in the DFT code (128 atoms): 24 s on one H200.", "r²SCAN relaxation, 17 runs (234 atoms): 197 to 847 s each on 16 vCPUs (AMD EPYC, AMD EPYC 9755, Intel Xeon, Intel Xeon 6975P-C).", "r²SCAN single point, with a search for lower electronic states, in the DFT code, 9 runs (234 atoms): 1,050 to 4,016 s each on 32 vCPUs (AMD EPYC, Intel Xeon).", "PBEsol single point, with a search for lower electronic states, in the DFT code, 4 runs (234 atoms): 40 to 64 s each on one H100.", "PBEsol single point, with a search for lower electronic states, in the DFT code (234 atoms): 530 s on 32 vCPUs (Intel Xeon).", "RPBE single point, with a search for lower electronic states, in the DFT code, 4 runs (234 atoms): 58 to 73 s each on one H100.", "RPBE single point, with a search for lower electronic states, in the DFT code (234 atoms): 902 s on 32 vCPUs (AMD EPYC).", "r²SCAN relaxation, in which at least one calculation stopped for want of memory: 857 s on 16 vCPUs (AMD EPYC).", "r²SCAN relaxation (234 atoms): 1,301 s on 32 vCPUs (Intel Xeon).", "r²SCAN relaxation, 8 runs (234 atoms): 67 to 128 s each on one H100."]}